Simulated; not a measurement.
{"formula": "C26H28N6O4S2", "space_group": "P-1", "property": "relaxed structure and formation energy", "method": {"name": "r²SCAN+rVV10", "program": "dft", "known_error": "On molecular and organic crystals with hydrogen in our tests, none with a Hubbard U, it put 14 formation energies 0.1 eV per atom below their measured enthalpies, and made volumes 5% too small, on average. Its competing phases and elements may have used any of our builds. Put on one zero, their energies agreed within 0.13 meV per atom in nine of ten, but about one magnetic run in fifty ended in another state."}, "notes": ["The hull is built from a list of measured and predicted phases of these elements, in the same method. Most of those were relaxed by a learned potential and then loosely by DFT, which in a few left the potential's cell as it was.", "The formation energy leaves out zero-point energy, which matters with so much hydrogen, and in our tests those of compounds rich in N–H bonds lay 0.06 to 0.19 eV per atom below their measured enthalpies.", "The cohesive energy is relative to free atoms, and not to free molecules.", "An organic compound can lie far above the hull and still keep, since its bonds change only over high barriers.", "The groups are judged by their atoms' distances, and leave out bonds to metals.", "A label such as C1 counts that element's sites, in the structure's order.", "The formation energy is relative to graphite, H₂ molecules, O₂ molecules, N₂ molecules and orthorhombic S₈.", "Our list of phases has no other structure of this formula, so none was compared.", "In a crystal of molecules, the gap in r²SCAN+rVV10 was typically 35 to 45% narrower than by G₀W₀ in our tests."], "values": {"formation_energy_eV_per_atom": -0.139, "energy_above_hull_meV_per_atom": 217, "cohesive_energy_eV_per_atom": 4.87, "band_gap_eV": 2.88, "gap_is_direct": false, "least_direct_gap_eV": 2.95, "density_g_per_cm3": 1.51, "volume_Å3_per_atom": 9.21, "magnetic_order": "none", "covalent_groups_of_non_metals_per_formula_unit": {"C22H16N6O2": 1, "C2H6OS": 2}, "dimensions_of_bonding": 0, "is_polar": false, "nearest_neighbours_Å": {"H–N": 1.03, "C–H": 1.08, "C–O": 1.23, "C–N": 1.33, "C–C": 1.38, "O–S": 1.51}, "neighbours": {"C1 and C13": "1 N at 1.34 to 1.39 Å and 2 C at 1.40 to 1.48 Å", "C2, C4, C10 and C11": "1 H at 1.08 Å and 2 C at 1.38 to 1.40 Å (C–C–C 118 to 119°)", "C3": "3 C (2 at 1.39 and 1 at 1.50 Å)", "C5 and C12": "3 H at 1.09 Å and 1 S at 1.79 Å", "C6, C7 and C8": "1 H at 1.09 Å, 1 N at 1.33 to 1.34 Å and 1 C at 1.38 to 1.39 Å (N–C–C 124 to 125°)", "C9": "1 O at 1.23 Å, 1 N at 1.36 Å and 1 C at 1.50 Å", "H1, H2, H3, H4, H5, H6, H7, H8, H9, H11, H12, H13 and H14": "1 C at 1.08 to 1.09 Å", "H10": "1 N at 1.03 Å, facing 1 O at 1.85 Å (N–H···O 162°)", "O1": "1 C at 1.23 Å", "O2": "1 S at 1.51 Å", "N1 and N2": "2 C at 1.33 to 1.34 Å (116 to 118° apart)", "N3": "1 H at 1.03 Å and 2 C at 1.36 and 1.39 Å (C–N–C 126°)", "S": "1 O at 1.51 Å and 2 C at 1.79 Å"}, "lowest_mixture_of_other_formulas": [{"formula": "C", "share_of_atoms": 0.386}, {"formula": "(NH4)2S", "space_group": "Fm-3m", "share_of_atoms": 0.333, "formation_energy_eV_per_atom": -0.377, "structure_is_from": "OQMD"}, {"formula": "(NH4)2CO3·H2O", "space_group": "Pnma", "share_of_atoms": 0.129, "formation_energy_eV_per_atom": -0.855, "structure_is_from": "OQMD"}, {"formula": "NH3·H2O", "space_group": "Pbca", "share_of_atoms": 0.106, "formation_energy_eV_per_atom": -0.675}, {"formula": "H2O", "space_group": "R-3", "share_of_atoms": 0.045, "formation_energy_eV_per_atom": -1.067, "structure_is_from": "the Materials Project"}], "energy_above_that_mixture_meV_per_atom": 217}, "structure": {"cell": {"a": 7.28, "b": 8.85, "c": 10.057, "alpha": 89.62, "beta": 73.5, "gamma": 78.5}, "sites": [["C", "2i", 0.0114, 0.4761, 0.0684], ["C", "2i", 0.056, 0.4043, 0.3236], ["C", "2i", 0.1168, 0.6102, 0.7036], ["C", "2i", 0.1395, 0.5741, 0.8335], ["C", "2i", 0.175, 0.0507, 0.1122], ["C", "2i", 0.2013, 0.4483, 0.2175], ["C", "2i", 0.2042, 0.1975, 0.6703], ["C", "2i", 0.2147, 0.0521, 0.482], ["C", "2i", 0.2745, 0.6545, 0.5879], ["C", "2i", 0.3619, 0.2594, 0.5974], ["C", "2i", 0.3711, 0.1073, 0.3992], ["C", "2i", 0.3956, 0.7759, 0.1434], ["C", "2i", 0.4485, 0.2138, 0.4572], ["H", "2i", 0.0761, 0.3818, 0.4249], ["H", "2i", 0.0847, 0.051, 0.2195], ["H", "2i", 0.0898, 0.1187, 0.051], ["H", "2i", 0.134, 0.2326, 0.7794], ["H", "2i", 0.1547, 0.9682, 0.4379], ["H", "2i", 0.2723, 0.5797, 0.8598], ["H", "2i", 0.3087, 0.0927, 0.1047], ["H", "2i", 0.3079, 0.7687, 0.2504], ["H", "2i", 0.3392, 0.4567, 0.2352], ["H", "2i", 0.3575, 0.7696, 0.7314], ["H", "2i", 0.4167, 0.34, 0.6479], ["H", "2i", 0.4352, 0.0686, 0.2912], ["H", "2i", 0.4684, 0.6607, 0.0969], ["H", "2i", 0.5023, 0.8484, 0.1378], ["O", "2i", 0.2886, 0.6213, 0.4668], ["O", "2i", 0.3655, 0.8566, 0.8956], ["N", "2i", 0.1289, 0.0953, 0.6164], ["N", "2i", 0.1813, 0.4843, 0.0929], ["N", "2i", 0.3947, 0.7322, 0.629], ["S", "2i", 0.2357, 0.8555, 0.0428]], "relaxed_in": "r²SCAN+rVV10", "before_relaxation": {"source": "a measured one from the Crystallography Open Database", "space_group": "P-1", "cell": {"a": 7.44, "b": 9.024, "c": 10.076, "alpha": 89.28, "beta": 72.99, "gamma": 79.29}, "sites": [["C", "2i", 0.0089, 0.4752, 0.0692], ["C", "2i", 0.048, 0.3996, 0.3234], ["C", "2i", 0.1215, 0.6123, 0.7039], ["C", "2i", 0.1413, 0.5738, 0.8333], ["C", "2i", 0.1782, 0.0463, 0.1092], ["C", "2i", 0.192, 0.4441, 0.2188], ["C", "2i", 0.2023, 0.1992, 0.6693], ["C", "2i", 0.2166, 0.0538, 0.4837], ["C", "2i", 0.2786, 0.6571, 0.5881], ["C", "2i", 0.3585, 0.2598, 0.5965], ["C", "2i", 0.3719, 0.1072, 0.4012], ["C", "2i", 0.385, 0.778, 0.1448], ["C", "2i", 0.4464, 0.2132, 0.4578], ["H", "2i", 0.0645, 0.3776, 0.4121], ["H", "2i", 0.0984, 0.0519, 0.2062], ["H", "2i", 0.1085, 0.1102, 0.054], ["H", "2i", 0.1432, 0.2322, 0.7638], ["H", "2i", 0.1689, 0.9807, 0.4435], ["H", "2i", 0.2555, 0.5808, 0.8551], ["H", "2i", 0.2969, 0.0814, 0.1041], ["H", "2i", 0.3074, 0.7748, 0.2415], ["H", "2i", 0.3094, 0.4479, 0.2369], ["H", "2i", 0.3711, 0.7511, 0.7192], ["H", "2i", 0.4045, 0.3313, 0.6401], ["H", "2i", 0.4276, 0.0722, 0.3069], ["H", "2i", 0.4501, 0.6755, 0.109], ["H", "2i", 0.4804, 0.8411, 0.1402], ["O", "2i", 0.2946, 0.6253, 0.4671], ["O", "2i", 0.3646, 0.8556, 0.8964], ["N", "2i", 0.1279, 0.0981, 0.6173], ["N", "2i", 0.1761, 0.4823, 0.0935], ["N", "2i", 0.3963, 0.7335, 0.6293], ["S", "2i", 0.2341, 0.8558, 0.0426]]}}, "measured": ["Measured at 120 K: a = 7.440 Å, b = 9.024 Å, c = 10.076 Å, α = 89.28°, β = 72.99° and γ = 79.29° (Tatikonda et al., Soft matter, 2019; COD 1550351). The relaxed volume is 4.3% smaller. In the measured cell, the relaxed fractional coordinates put every atom but H within 0.09 Å of its measured place, and every H within 0.25 Å. A measured place of H is often rough, above all where it was found with X-rays, which hardly see H and put it too near the atom that it is bonded to."], "notes_on_the_results": {"notes": ["DFT reaches this structure both by itself and after a learned potential has taken the relaxation's first steps. No distortion of lower symmetry was looked for, except any that an order of spins or orbitals brings, so the crystal may be unstable against one.", "The strongest bonds, judged by their lengths, form separate C₂₂H₁₆O₂N₆ and C₂H₆OS groups, and the shortest contact between those is H–O at 1.85 Å. Between atoms other than H it is O–N at 2.84 Å.", "No moments survive from a start with parallel spins.", "The band gap is indirect, from the zone-boundary point k = (0.5, 0, 0) to the zone-boundary point k = (0, 0.5, −0.5). The least direct gap lies at a point near k = (0.23, 0.39, −0.39). Here k is in the reciprocal axes of the conventional cell."]}, "run_times": {"relaxation_and_ground_state": ["The learned potential PET-MAD, first guess at the structure, which DFT may not use (66 atoms): 46 s on 4 vCPUs (Intel Xeon).", "r²SCAN+rVV10 single point, 2 runs (66 atoms, 18 k-points, spin-polarised): 10 to 21 s each on 16 vCPUs.", "r²SCAN+rVV10 relaxation, 4 runs (66 atoms): from 13 s (18 k-points, 2 steps) to 74 s (18 k-points, 16 steps) on 16 vCPUs, summing to 2.4 min.", "r²SCAN+rVV10 single point with band energies, 2 runs (66 atoms, 18 k-points): 19 s (bands at 96 k-points) and 61 s (bands at 97 k-points) on 16 vCPUs.", "Together these used 71 vCPU-minutes."]}}